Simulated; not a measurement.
{"formula": "Na5Ni2(CO3)2(PO4)2", "space_group": "Pm", "property": "orbital make-up of the electronic states", "method": {"name": "r²SCAN+U (U = 2.4 eV on Ni), with Löwdin's projections of the states", "program": "our DFT code", "known_error": "In our tests on eleven compounds of Cr to Ni, VASP's U, which acts on other orbitals than our DFT code's, gave the d states 1 to 9 points more of the valence edge, in one made the lowest empty state another band's, and moved the d states' centre up by up to 0.4 eV and the anion's p down by up to 0.6 in the five where those were compared, while another choice of orbitals often changes a share by 10 to 60% of itself."}, "notes": ["Our DFT code projects the states on free atoms' orbitals, made orthogonal by Löwdin's method, and our own script averages over energy, so counts and shares are approximate.", "A shell's centre is the mean energy of the middle 80% of its filled states, over all its element's atoms, and its marks are the means around their 10% and 90% points. Its count includes its share of the bonds, so a formally empty shell has one too.", "What a shell has below the lowest energy that is counted, as in the 2s bands of N, O and F, is left out, so its count can be short.", "Energies are from the valence-band top, and states are counted down to −12 eV. A shell may have gaps between its marks, so its centre is a mean and needn't be a level. Weight in a distant band can pull a mark far out, and the centre too.", "The U lowers the filled states of the shell that it acts on and raises the empty ones, so these figures depend on its size.", "The shares of the highest filled and the lowest empty state are means over any states that are degenerate with them. Those within 0.3 eV can differ, since a flatter band nearby can outweigh that state.", "The rest of the states lies in shells that aren't named, such as most elements' outer s, or in no orbital, as between the atoms. Most metals' empty p shells aren't projected on, so their neighbours' counts and shares take in part of that weight.", "The remaining notes are on the crystal's structure and ground state.", "In our tests on oxides of divalent Mn or Ni, the gap in r²SCAN with a U was mostly too narrow, by up to 1.8 eV.", "r²SCAN+U can choose the wrong magnetic order, or give one to a crystal that really has none."], "caution": "The crystal's structure or ground state is in some doubt; see the notes after the results.", "values": {"filled_shells": {"Ni 3d": {"electrons_per_atom": 8.1, "centre_eV": -2.86, "lower_mark_eV": -5.5, "upper_mark_eV": -0.9}, "C 2p": {"electrons_per_atom": 1.4, "centre_eV": -6.42, "lower_mark_eV": -7.4, "upper_mark_eV": -5.0}, "P 3p": {"electrons_per_atom": 1.1, "centre_eV": -5.17, "lower_mark_eV": -6.4, "upper_mark_eV": -2.7}, "O 2p": {"electrons_per_atom": 5.0, "centre_eV": -3.27, "lower_mark_eV": -7.1, "upper_mark_eV": -0.8}}, "shares_within_0.3_eV_of_the_valence_band_top_percent": {"O 2p": 82, "Ni 3d": 16, "the rest": 2}, "shares_within_0.3_eV_of_the_conduction_band_bottom_percent": {"O 2p": 72, "Ni 3d": 25, "the rest": 2}, "shares_of_the_highest_filled_state_percent": {"O 2p": 85, "Ni 3d": 14, "the rest": 1}, "shares_of_the_lowest_empty_state_percent": {"O 2p": 72, "Ni 3d": 25, "the rest": 2}}, "structure": {"cell": {"a": 5.043, "b": 6.611, "c": 8.783, "beta": 90.99}, "sites": [["Na", "1a", 0, 0, 0], ["Na", "2c", 0.0138, 0.2578, 0.6652], ["Na", "2c", 0.5216, 0.239, 0.1859], ["Ni", "1a", 0.5498, 0, 0.5705], ["Ni", "1b", 0.9854, 0.5, 0.2701], ["C", "1a", 0.494, 0, 0.8554], ["C", "1b", 0.05, 0.5, 1.0001], ["P", "1a", 0.0622, 0, 0.3379], ["P", "1b", 0.4812, 0.5, 0.5026], ["O", "1a", 0.2844, 0, 0.77], ["O", "1a", 0.3661, 0, 0.3638], ["O", "1a", 0.4791, 0, 1.0007], ["O", "1a", 0.721, 0, 0.7901], ["O", "1a", 0.9262, 0, 0.4916], ["O", "1b", 0.0713, 0.5, 0.8601], ["O", "1b", 0.1742, 0.5, 0.4635], ["O", "1b", 0.2463, 0.5, 0.0976], ["O", "1b", 0.6243, 0.5, 0.348], ["O", "1b", 0.8226, 0.5, 0.0685], ["O", "2c", 0.547, 0.3106, 0.5946], ["O", "2c", 0.984, 0.1856, 0.2389]], "relaxed_in": "r²SCAN+U (U = 2.4 eV on Ni)", "starting_structure": "a calculated one from the Alexandria database"}, "ground_state": {"method": "r²SCAN+U", "program": "our DFT code", "energy_above_hull_meV_per_atom": 21, "magnetic_order": "antiferromagnetic"}, "notes_on_the_results": {"notes": ["The remaining notes are on the crystal's structure and ground state.", "The electrons with a U may settle in several states, and this is the lowest that a search found in this cell."]}, "run_times": {"this_property": ["Our DFT code, r²SCAN+U single point with density of states (50 atoms, 72 k-points, 385-point k-mesh for the density of states, spin-polarised): 15 min on 16 vCPUs (Intel Xeon)."]}}